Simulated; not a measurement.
{"formula": "In5Al", "space_group": "P4/mmm", "property": "electric field gradients and quadrupole couplings", "method": {"name": "r²SCAN", "program": "dft", "known_error": "In our tests on 74 crystals, 83 quadrupole couplings of various elements lay typically 10% from the measured ones, and within 25% four times in five, though small ones can be far off."}, "notes": ["Spin–orbit coupling is left out, which can move the gradients at and beside In. In our tests it moved some heavy elements' by next to nothing, and Bi's in Bi₂Se₃ by over half."], "caution": "Some of these results are doubtful; see the notes after them.", "structure": {"cell": {"a": 3.232, "c": 14.153}, "sites": [["In", "1a", 0, 0, 0], ["In", "2g", 0, 0, 0.3543], ["In", "2h", 0.5, 0.5, 0.1759], ["Al", "1d", 0.5, 0.5, 0.5]], "relaxed_in": "r²SCAN", "starting_structure": "a calculated one from the Alexandria database"}, "values": {"sites": null}, "ground_state": {"method": "r²SCAN", "program": "dft", "energy_above_hull_meV_per_atom": 73, "magnetic_order": "none"}, "notes_on_the_results": {"notes": ["The gradients are for atoms at rest. Vzz is the tensor's principal value of largest size, in 10²¹ V/m², and η its asymmetry. C_Q is the size of eQVzz/h, for ²⁷Al, which has spin 5/2 and Q = +146.6 mb (Stone, IAEA, INDC(NDS)-0833, 2021). A site's number counts its element's sites in the structure's order. None is given as a value, since a gradient at Al didn't settle.", "The gradient at Al didn't settle, since its Vzz of about −0.15 changes by 0.10 on a coarser mesh of k-points.", "Vzz at other sites: In1 +2.41, In2 −0.19, In3 +2.35. Vzz at In2 is unsure, since it changes much with the k-points.", "At another element's site that isn't called unsure, a coarser mesh of k-points may change the gradient by up to a quarter, or by 0.04 × 10²¹ V/m² where it is small."]}, "run_times": {"this_property": ["r²SCAN single point with electric field gradients (6 atoms, 2,592 k-points): 9 s on 16 vCPUs (AMD EPYC).", "r²SCAN single point with electric field gradients (6 atoms, 1,176 k-points): 8 s on 4 vCPUs (AMD EPYC).", "Together these used 2.9 vCPU-minutes."]}}